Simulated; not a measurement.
{"formula": "C16H12N2O8", "space_group": "P-1", "property": "point defect", "of": {"defect": "S on O's site", "site": ["O", "2i", 0.2496, 0.5005, 0.6999]}, "method": {"name": "DD-RSH-CAM supercell at one k-point, with the atoms held where r²SCAN+rVV10 left them after a search in PBEsol, and corrected for its size", "program": "VASP 6.6.1, with our DFT code for the band gap and the permittivities, and pydefect 0.10.1 for the correction"}, "notes": ["VASP then ran DD-RSH-CAM on four of the defect's structures and on the perfect cell, with the atoms held. Those are the states that were stable in r²SCAN or might become so, and the hybrid hasn't tested any other charge. The valence-band top is the perfect cell's highest level, moved by r²SCAN's step from its k-point to the true top, and the gap of 4.7 eV is DD-RSH-CAM's by our DFT code. DD-RSH-CAM's share of exact exchange falls from 100% at short range to 33% at long range, which is the inverse of the crystal's electronic permittivity, and is half way between at 0.4 Å.", "An electron that might trap itself beside it wasn't sought. Only the nearest neighbours are listed, so longer bonds may be left out.", "The remaining notes are on the crystal's structure and ground state.", "In a crystal of molecules, the gap in r²SCAN+rVV10 was typically 35 to 45% narrower than by G₀W₀ in our tests."], "caution": "Some of these results are doubtful; see the notes after them.", "values": {"host_band_gap_eV": 4.75, "stable_charges": [1, 0, -1], "transition_levels": [{"charges": "+1/0", "above_valence_band_eV": 0.82, "below_conduction_band_eV": 3.92}, {"charges": "0/-1", "above_valence_band_eV": 4.26, "below_conduction_band_eV": 0.48}]}, "structure": {"cell": {"a": 8.009, "b": 9.905, "c": 10.643, "alpha": 109.5, "beta": 95.32, "gamma": 111.68}, "sites": [["C", "2i", 0.0116, 0.2828, 0.444], ["C", "2i", 0.0396, 0.1712, 0.6302], ["C", "2i", 0.0665, 0.7506, 0.7943], ["C", "2i", 0.0426, 0.8982, 0.2849], ["C", "2i", 0.0543, 0.7821, 0.4536], ["C", "2i", 0.1078, 0.7974, 0.6879], ["C", "2i", 0.0997, 0.3767, 0.2259], ["C", "2i", 0.139, 0.4185, 0.1068], ["C", "2i", 0.1739, 0.4163, 0.4631], ["C", "2i", 0.2208, 0.4602, 0.3558], ["C", "2i", 0.2228, 0.922, 0.2784], ["C", "2i", 0.2365, 0.8097, 0.4455], ["C", "2i", 0.3068, 0.1416, 0.0555], ["C", "2i", 0.3188, 0.875, 0.3579], ["C", "2i", 0.3169, 0.9986, 0.1908], ["C", "2i", 0.343, 0.5871, 0.0243], ["H", "2i", 0.0346, 0.0654, 0.7749], ["H", "2i", 0.1632, 0.8132, 0.8945], ["H", "2i", 0.2358, 0.8995, 0.7074], ["H", "2i", 0.198, 0.155, -0.0012], ["H", "2i", 0.2393, 0.6222, 0.9903], ["H", "2i", 0.3157, 0.7778, 0.5093], ["H", "2i", 0.3504, 0.5604, 0.3751], ["H", "2i", 0.3689, 0.0774, 0.9861], ["H", "2i", 0.343, 0.4882, 0.9393], ["H", "2i", 0.4144, 0.2565, 0.1268], ["H", "2i", 0.4579, 0.8895, 0.3511], ["H", "2i", 0.4789, 0.686, 0.0662], ["O", "2i", 0.0338, 0.3457, 0.993], ["O", "2i", 0.2169, 0.0548, 0.1336], ["O", "2i", 0.2496, 0.5005, 0.6999], ["O", "2i", 0.3112, 0.172, 0.7237], ["O", "2i", 0.2967, 0.2162, 0.5384], ["O", "2i", 0.3016, 0.5416, 0.1375], ["O", "2i", 0.4467, 0.6262, 0.6071], ["O", "2i", 0.4685, 0.0099, 0.1737], ["N", "2i", 0.2288, 0.1885, 0.6306], ["N", "2i", 0.2994, 0.5207, 0.5994]], "relaxed_in": "r²SCAN+rVV10", "starting_structure": "a measured one from the Crystallography Open Database"}, "ground_state": {"method": "r²SCAN+rVV10", "program": "our DFT code", "energy_above_hull_meV_per_atom": 406, "magnetic_order": "none"}, "notes_on_the_results": {"notes": ["Charges from +2 to −2 were calculated, in a supercell of 152 atoms whose images lie 10.2 Å apart. There, at one mean-value k-point, away from Γ, VASP relaxed 17 defect structures with PBEsol, and then, with r²SCAN+rVV10, the best at each charge that the defect held. A relaxation stops, often at its first step in the second functional, once it is predicted to gain under 4 meV more in the first or 8 meV in the second, and that gain is counted. One that runs out of steps may have up to 50 meV left. The size correction (after Kumagai and Oba) uses a static permittivity of 2.9 to 4.4 by axis. Of three sites it is on the one that is lowest at a charge of 0, by 0.01 and 0.15 eV in PBEsol. Its other charges were started only there, and on another site its levels may differ. Of the eight sites that O has, only three were calculated.", "As the Fermi level rises through the gap, the defect's charge goes from +1 to 0, then −1. (+1/0) lies 0.82 eV above the valence-band top and 3.92 eV below the conduction-band bottom. (0/−1) lies 4.26 eV above the valence-band top and 0.48 eV below the conduction-band bottom.", "Counting from the valence-band top, the study from r²SCAN+rVV10's energies, in HSE06's gap of 3.2 eV, has (+1/0) at 0.28 eV. That puts (+1/0) 2.97 eV below HSE06's conduction-band bottom.", "At a charge of 0, it has 1 N at 1.63 Å, where O had 1 N at 1.23 Å, and lies 0.4 Å off the site. At a charge of −1, with one unpaired electron and 49% of the atoms' spin on one O and one N, it has 1 N at 1.64 Å, where O had 1 N at 1.23 Å, and lies 0.4 Å off the site. At a charge of +1, with one unpaired electron and 53% of the atoms' spin on one S, it has 1 N at 1.65 Å, where O had 1 N at 1.23 Å, and lies 0.5 Å off the site.", "At a charge of −1, DD-RSH-CAM leaves a force of 2.4 eV/Å, net of any in the perfect cell, on an atom, so that state might gain up to some tenths of an eV by relaxing.", "In the study in r²SCAN, the last electron at a charge of −1 is bound hardly more deeply, if at all, than one that traps itself in the perfect crystal, which gains perhaps 0.18 eV with its self-interaction avoided. So it may belong or pass to the host, and that charge may not be stable. In our tests on nine oxides of Zn, Cd or main-group metals, DD-RSH-CAM's gap was always wider than the measured one, by 0.7 eV on average. So this gap may be too wide, and levels may lie nearer one edge or both than is given.", "The remaining notes are on the crystal's structure and ground state.", "Its volume ends 5% smaller than in the measured structure from which it began. The calculation leaves out thermal and zero-point expansion."], "on_the_method": {"known_error": "This sort of defect wasn't checked systematically, but donors' levels deeper than 0.1 eV were 0.4 eV from measured ones on average, and anion vacancies' 0.2 eV."}}, "run_times": {"this_property": ["Our DFT code, r²SCAN DFPT permittivity and Born charges with their ground state (76 atoms, 36 k-points, further k-points of its own for the field's response): 1.7 min on 16 vCPUs (Intel Xeon).", "Our DFT code, RPA@r²SCAN dielectric matrix at one q-point with its ground state (76 atoms, 1 k-point, 2,990 empty bands, 100 eV screening cutoff): 4.0 min on 16 vCPUs (Intel Xeon).", "Our DFT code, DD-RSH-CAM single point (76 atoms, 12 k-points): 5.7 min on 32 vCPUs (Intel Xeon).", "Our DFT code, DD-RSH-CAM's screened stand-in single point with band energies (76 atoms, 12 k-points, bands at 4 k-points): 11 min on 32 vCPUs (Intel Xeon).", "Our DFT code, r²SCAN single point, 2 runs (76 atoms): 18 s (18 k-points) and 54 s (60 k-points) on 16 vCPUs (Intel Xeon).", "Our DFT code, r²SCAN single point with band energies, 3 runs (76 atoms): from 26 s (36 k-points, bands at 4 k-points) to 76 s (18 k-points, bands at 70 k-points) on 16 vCPUs (Intel Xeon), summing to 2.5 min.", "Our DFT code, HSE06 single point with band energies (76 atoms, 12 k-points, bands at 4 k-points): 7.5 min on 32 vCPUs (Intel Xeon).", "Our DFT code, r²SCAN DFPT Γ-point phonons, permittivity and Born charges with their ground state (76 atoms, 36 k-points, further k-points of its own for the field's response): 13 min on 16 vCPUs (Intel Xeon).", "pydefect, finite-size charge corrections, 18 runs: 2 to 4 s each on 4 vCPUs, summing to 44 s.", "Its runs, timed or not, include those on the perfect crystal, and the semilocal search for the defect's structures."]}}